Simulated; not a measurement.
{"molecule": "Ta(NH2)", "what": "The cross section and rate for the ionisation of amidotantalum by electrons, with its polarisability, in the gas", "formula": "H2NTa", "ligands": {"NH2": "amido"}, "about": "Each species is calculated as one molecule in vacuum, in its lowest form found. Molecules are chosen to fill series, and some have never been made.", "series": ["The ions of M(NH2), in the gas", "The ions of TaX, in the gas", "The ions of TaFₙ(NH2), in the gas", "The ions of TaClₙ(NH2), in the gas", "The ions of Ta(NH2)ₙ, in the gas"], "method": {"structure": "The lowest form found of the neutral, a triplet, from starts that the learned potential OrbMol-v2 proposed. It was relaxed in ωB97X-D3(BJ), in PySCF.", "cross_section": "The binary-encounter-Bethe (BEB) model of Kim and Rudd (Phys. Rev. A 50, 3954), a formula with no fitted constant, on the binding and kinetic energies of Hartree–Fock orbitals from PySCF 2.15.1. Those are in def2-TZVP. The level with the largest share (95%) of the orbital that ωB97X-D3(BJ)'s ion lacks is moved to ωB97M-V's vertical ionisation energy, as is any that lies above that, and the others keep Hartree–Fock's energies, which are often too deep. The rates depend strongly on those levels, so they're rougher than the peak. It's the total over all the ions that a collision gives, but leaves out excitation followed by autoionisation. Orbitals of like energies are listed together. Atoms beyond Ne have that basis uncontracted, and SBKJC core potentials, after Huo and Kim (Chem. Phys. Lett. 319, 576). Ionisation from those cores is left out.", "on_G₀W₀'s_levels": "The same sum, on ωB97X-D3(BJ)'s orbitals in that basis, with their binding energies from PySCF's G₀W₀ (density-fitted, by analytic continuation), and with no level moved. Each estimates a band of the photoelectron spectrum, without spin–orbit coupling, though beyond about 20 eV a real band often breaks up into satellites. Levels that DFT puts deeper than 40 eV only keep DFT's energies, and are marked so. A level's make-up is Löwdin's, in the free atoms' orbitals. Each spin has levels of its own, which only roughly stand for the ion's multiplets.", "dipole_and_polarisability": "ωB97M-V without its VV10 term, in PySCF, with all electrons in x2c-TZVPPall and diffuse functions. The polarisability is the electronic part alone, from the dipole in small static fields."}, "checks_against_measurements": ["On 1 measured peak cross section of a transition metal's compound, BEB on Hartree–Fock's levels is off by 0.30 Å² (2.0%), but that is too few to judge. BEB on G₀W₀'s levels is off by 9.7%.", "The rates, and the cross sections away from the peak, aren't checked.", "On 23 measured first photoelectron bands of transition metals' compounds (mostly closed shells), G₀W₀ is off by a mean of 0.25 eV (2.6%) and at most 0.7 eV, which passes the limit of 5% that was set beforehand. Their deeper levels aren't checked.", "On 16 measured polarisabilities (of hydrides, halides, three metallocenes and OsO4), ωB97M-V is off by a mean of 0.31 Å³ (3.6%), which passes the limit of 6% that was set beforehand, as do its trends. It had no case like this one, so this counts as unchecked."], "doubts": ["Some of these results are doubtful; see the notes after them."], "vertical_ionisation_energy_eV": {"ωB97M-V": 7.05, "PBE0-D3(BJ)": 6.81, "r²SCAN-D4": 6.83, "B2GP-PLYP-D3(BJ)": 6.92, "CCSD(T)": 7.03}, "Hartree–Fock_orbitals_[binding_eV,kinetic_eV,electrons]": [[6.2, 14.7, 1, "moved to the ionisation energy"], [7.5, 15.8, 1], [8.2, 38.9, 1], [8.7, 39.7, 1], [11.0, 37.1, 1], [11.3, 38.2, 1], [14.9, 43.6, 2], [17.6, 34.8, 2], [29.9, 50.9, 2], [46.1, 47.7, 1], [47.6, 46.5, 2], [49.6, 46.2, 2], [50.4, 45.5, 1], [86.4, 36.1, 1], [88.2, 35.5, 1], [422.7, 601.9, 2]], "BEB_cross_section_Å²": {"8 eV": 0.334, "10 eV": 1.47, "12 eV": 2.61, "15 eV": 4.09, "20 eV": 5.99, "30 eV": 8.02, "50 eV": 9.09, "70 eV": 9.03, "100 eV": 8.42, "200 eV": 6.4, "500 eV": 3.67, "1000 eV": 2.21}, "its_peak": {"eV": 57, "Å²": 9.13}, "BEB_rate_coefficient_for_Maxwellian_electrons_m³_per_s": {"kT = 2 eV": {"value": 1.5e-15, "with_the_methods'_highest_and_lowest_ionisation_energies": [1.5e-15, 1.6e-15]}, "kT = 3 eV": {"value": 7e-15, "with_the_methods'_highest_and_lowest_ionisation_energies": [7e-15, 7.4e-15]}, "kT = 5 eV": {"value": 2.8e-14, "with_the_methods'_highest_and_lowest_ionisation_energies": [2.8e-14, 2.9e-14]}, "kT = 10 eV": {"value": 9.6e-14, "with_the_methods'_highest_and_lowest_ionisation_energies": [9.6e-14, 9.8e-14]}}, "on_G₀W₀'s_levels": {"G₀W₀_levels_[binding_eV,kinetic_eV,electrons,make-up]": [[6.6, 14.8, 1, "81% Ta 6s"], [6.8, 38.9, 1, "91% Ta 5d"], [7.2, 33.7, 1, "80% Ta 5d"], [7.4, 21.3, 1, "62% Ta 6s, 36% Ta 5d"], [10.4, 38.9, 2, "84% N 2p"], [13.8, 44.4, 2, "68% N 2p"], [16.6, 35.8, 2, "64% N 2p, 30% H 1s"], [26.1, 51.7, 2, "62% N 2s, 29% H 1s"], [43.6, 46.8, 3, "99% Ta 5p", "DFT's"], [44.9, 46.3, 3, "99% Ta 5p", "DFT's"], [78.7, 36.5, 2, "99% Ta 5s", "DFT's"], [391.8, 601.4, 2, "100% N 1s", "DFT's"]], "BEB_cross_section_Å²": {"8 eV": 0.787, "10 eV": 2.23, "12 eV": 3.57, "15 eV": 5.25, "20 eV": 7.33, "30 eV": 9.48, "50 eV": 10.5, "70 eV": 10.4, "100 eV": 9.63, "200 eV": 7.25, "500 eV": 4.12, "1000 eV": 2.47}, "its_peak": {"eV": 54, "Å²": 10.6}, "BEB_rate_coefficient_for_Maxwellian_electrons_m³_per_s": {"kT = 2 eV": 2.3e-15, "kT = 3 eV": 9.8e-15, "kT = 5 eV": 3.6e-14, "kT = 10 eV": 1.2e-13}, "agreement": "Its first level, at 6.58 eV, is 4% below ωB97M-V's vertical ionisation energy without its spin–orbit shift. Its peak is 16% above that on Hartree–Fock's levels, and its rate at kT = 3 eV is 41% above theirs."}, "in_ωB97M-V": {"dipole_moment_D": 0.78, "mean_polarisability_Å³": 13.3}, "atoms_in_ωB97X-D3(BJ)_Å": "Ta 0.000 0.000 0.000; N -0.187 -1.824 0.626; H 0.452 -2.581 0.410; H -0.939 -2.161 1.218", "notes_on_the_results": {"doubts": ["In the reference determinant of B2GP-PLYP-D3(BJ), Ta(NH2) is a mixture of spins (⟨S²⟩ is 2.20, against 2.00 for a pure triplet), which makes B2GP-PLYP-D3(BJ) less sure.", "The lowest state of Ta(NH2)⁺ at the neutral's structure differs from the neutral's by more than one electron's orbital, so a spectrum's first strong band may be another's."]}, "run_times": ["ωB97X-D3(BJ) relaxations of a neutral species, with its vibrations, and its single points in four functionals and with spin–orbit coupling, and its ions at that structure, its Hartree–Fock orbitals and its dipole in small fields, in PySCF (4 atoms): 744 s on 4 vCPUs (AMD EPYC).", "ωB97X-D3(BJ) single points of a neutral and its cation, with the neutral's Hartree–Fock orbitals and G0W0 levels, in PySCF (4 atoms): 37 s on 4 vCPUs (AMD EPYC)."]}